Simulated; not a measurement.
{"material": "amorphous SiO₂/largely crystalline HfO₂ with an oxide layer of 75% Mg and 25% La", "family": "dipole layers between amorphous silica and largely crystalline hafnia", "design": {"dopant": "La", "codopant": "Mg", "share": 75}, "added_cations_1e14_per_cm2": {"La": 1.81, "Mg": 5.44}, "method": "Learned potentials made this structure. NEP89 quenched the two films, and PET-MAD relaxed them, and then, with every mass set to 25 u, melted the middle of the stack at 5000 K, held it at 3200 K for 4.5 ps, cooled it to 1400 K in 9 ps and then to 100 K, and relaxed it. r²SCAN at 500 eV (PAW, Γ point, dipole correction) then relaxed it for up to 12 steps, towards 0.12 eV/Å. Atoms tagged 0 stayed where the potentials put them, and those tagged 2 moved as one body. The undoped stacks' and crystalline oxides' values were calculated beforehand in the DFT code, with the same PAW files. A threshold shift is the vacuum step of a blank, which is the same stack with a layer of HfO₂, less this stack's.", "check_against_measurements": "This method missed its check: for six elements, differences between mean shifts were 0.32 V off, where 0.25 was allowed and predicting no change gives 0.44. That supports a large change's direction, and not its size. The other quantities are unchecked.", "limits": "There is no silicon channel, gate metal or fixed charge, and the layer was put at the interface by hand. The potentials have no explicit long-range electrostatics. PET-MAD's energies favour large dipoles more than r²SCAN's do, so it probably exaggerates differences between layers. The slab's free faces can set its gap. The melt's height is fixed by an assumed volume for each oxide, which the added thickness mostly repeats.", "note": "This is one small glass. Its step scatters from glass to glass by 0.6 to 1.2 V, depending on the layer, so only the mean of many is a prediction. A state's shares are as the DFT code divides it among the atoms, and another division would give other shares.", "zero_of_the_shifts": "The blank only adds HfO₂ to HfO₂, which should shift nothing, yet its vacuum step lies 0.26 ± 0.05 V from that of the stack with no layer, for an unknown cause. So the zero of these shifts is unsure by about that much, and those from the blank were mostly more negative than the measured ones.", "threshold_shift_of_all_cells_V": {"mean": -0.414, "standard_error": 0.083, "cells": 127, "mean_from_the_stack_with_no_layer": -0.152}, "r2SCAN": {"vacuum_step_hafnia_less_silica_eV": -1.857, "slab_gap_eV": 4.111, "highest_filled_state_shares": {"O": 0.94, "Si": 0.01, "Hf": 0.0, "La": 0.02, "Mg": 0.02}, "lowest_empty_state_shares": {"O": 0.4, "Si": 0.0, "Hf": 0.6, "La": 0.0, "Mg": 0.0}, "threshold_shift_V": 0.85, "largest_force_left_eV_per_angstrom": 0.068, "dopants": {"La": {"effective_coordination_number": 3.82, "oxygen_bond_angstrom": 2.368, "share_of_its_oxygens_on_Si": 0.62, "share_of_its_oxygens_on_Hf": 0.38}, "Mg": {"effective_coordination_number": 4.31, "oxygen_bond_angstrom": 2.018, "share_of_its_oxygens_on_Si": 0.55, "share_of_its_oxygens_on_Hf": 0.5}}, "Si_O_Si_bridges": 42, "oxygens_on_one_Si": 13, "O_O_bonds": 0}, "structure_from_the_learned_potentials": {"cell_angstrom": [10.5, 10.5, 28.0], "elements": "O Si O Si O O O O O O Si O Si O O O O Si O Si O O O Si O O Si O O O O Si Si Si O O Si O Si O O O O O O O Si Si Si O Si O Si Si O Si O O O O Si O Si Si O O O O O O Si O O Hf O O Hf Hf Hf Hf O Hf O O Hf O Hf Hf Hf Hf O Hf O O O Hf O O Hf Hf O O O O O O O O O O O Hf Hf O O O O O Hf O Hf Hf O Hf Hf O O O Hf O O O O O O O Hf O O O O O O O O O La Mg Mg O O O O Mg Mg La Mg O Mg O O", "tags": "01110011101001001010010001100110000011100011000111010000011110111111101121121222211212222111122112211222212212121121222121121112222112111112121111111111111111111", "positions_angstrom": [[3.092, 1.121, 7.382], [8.804, 9.19, 9.962], [5.227, 5.795, 9.706], [7.462, 1.41, 13.952], [2.183, 6.984, 5.591], [3.866, 6.94, 7.632], [1.85, 2.502, 9.03], [9.814, 8.477, 8.921], [5.846, 1.759, 14.018], [9.058, 6.115, 8.3], [0.702, 10.4, 10.843], [5.565, 9.463, 7.224], [1.804, 0.98, 8.348], [1.8, 7.944, 15.546], [3.583, 2.873, 5.568], [0.832, 9.074, 6.23], [10.472, 4.265, 8.894], [8.568, 6.41, 6.79], [1.71, 10.372, 9.535], [7.041, 9.083, 7.786], [3.903, 4.361, 7.865], [8.68, 8.402, 11.349], [1.005, 6.893, 7.903], [4.42, 4.039, 6.351], [9.868, 6.897, 5.9], [7.172, 6.549, 11.248], [9.156, 3.974, 13.377], [9.535, 0.22, 5.222], [8.294, 2.97, 7.851], [1.023, 1.301, 11.606], [7.866, 2.9, 13.347], [8.001, 0.454, 5.754], [0.483, 0.132, 5.956], [3.167, 1.306, 5.777], [6.786, 10.088, 5.016], [8.024, 4.979, 6.167], [2.717, 6.576, 15.572], [1.263, 3.867, 11.133], [0.229, 2.699, 11.508], [7.524, 7.674, 7.032], [7.779, 2.079, 5.576], [0.487, 0.898, 7.403], [7.279, 9.166, 9.376], [8.662, 7.212, 13.39], [7.997, 10.326, 7.283], [5.934, 3.531, 6.558], [3.774, 6.914, 5.987], [8.927, 3.652, 9.248], [4.743, 0.72, 14.772], [0.822, 9.334, 12.033], [7.532, 3.424, 6.499], [7.816, 10.481, 13.363], [3.947, 5.738, 8.738], [5.308, 9.598, 5.627], [4.627, 8.132, 5.276], [0.841, 7.464, 6.379], [4.285, 0.281, 5.21], [8.955, 5.041, 12.24], [8.059, 1.397, 15.488], [9.627, 0.031, 10.349], [1.49, 4.023, 9.528], [4.343, 5.45, 5.523], [10.258, 6.907, 9.034], [6.422, 5.196, 10.709], [7.572, 4.381, 9.847], [10.066, 6.512, 10.609], [3.382, 1.571, 14.707], [2.504, 5.329, 9.498], [9.429, 2.686, 10.509], [1.712, 0.873, 5.145], [8.758, 6.678, 11.772], [2.017, 5.07, 15.545], [3.689, 3.117, 20.977], [6.777, 8.171, 17.494], [0.846, 1.688, 15.608], [8.89, 8.363, 22.932], [1.287, 8.407, 17.605], [10.186, 3.112, 22.56], [2.275, 8.365, 21.459], [4.938, 3.113, 22.561], [6.41, 10.113, 21.169], [6.686, 1.495, 17.444], [5.114, 1.254, 18.84], [8.939, 6.612, 20.974], [9.199, 10.107, 18.897], [8.889, 1.365, 22.931], [10.186, 6.612, 22.559], [10.188, 10.112, 22.56], [7.523, 1.363, 21.456], [1.357, 4.875, 17.713], [2.577, 8.342, 19.265], [4.037, 3.083, 18.796], [4.001, 6.748, 14.639], [8.938, 10.112, 20.974], [3.64, 8.366, 22.935], [6.586, 4.835, 17.351], [10.294, 1.367, 19.036], [3.64, 4.869, 22.936], [2.274, 4.866, 21.46], [4.13, 6.631, 18.867], [0.291, 6.59, 17.408], [0.83, 4.863, 22.982], [3.64, 1.366, 22.934], [8.89, 4.864, 22.932], [1.161, 6.615, 21.171], [2.887, 6.59, 17.279], [8.94, 3.113, 20.973], [6.083, 8.362, 22.98], [7.78, 1.413, 19.275], [6.412, 3.112, 21.171], [0.063, 10.05, 17.31], [4.938, 10.112, 22.561], [1.238, 1.335, 17.581], [10.401, 4.881, 19.243], [6.082, 1.362, 22.982], [8.11, 6.526, 17.216], [1.161, 3.113, 21.172], [1.161, 10.115, 21.172], [7.524, 4.863, 21.456], [5.445, 3.132, 17.189], [2.273, 1.364, 21.46], [9.296, 6.573, 18.902], [10.331, 8.373, 19.124], [7.523, 8.363, 21.456], [3.842, 10.176, 18.881], [2.615, 4.905, 19.29], [6.657, 5.085, 15.282], [3.689, 10.114, 20.976], [4.937, 6.612, 22.56], [6.41, 6.612, 21.169], [3.69, 6.616, 20.976], [7.815, 8.252, 19.279], [7.157, 8.316, 15.49], [0.832, 8.363, 22.984], [7.768, 10.078, 17.42], [2.564, 1.387, 19.318], [9.204, 3.194, 18.94], [5.107, 4.833, 18.992], [7.817, 4.877, 19.258], [0.832, 1.362, 22.984], [8.007, 3.169, 17.292], [6.082, 4.862, 22.982], [5.108, 8.614, 18.675], [2.584, 10.17, 17.302], [0.122, 3.269, 17.404], [2.642, 3.072, 17.321], [1.666, 10.128, 14.258], [8.373, 6.252, 15.154], [2.295, 3.056, 15.303], [5.411, 0.423, 16.233], [5.772, 4.493, 11.982], [9.359, 4.489, 14.878], [4.539, 9.802, 14.002], [8.489, 9.908, 15.513], [6.125, 3.92, 13.746], [5.794, 7.842, 13.755], [9.379, 9.138, 12.965], [5.522, 6.6, 17.333], [9.545, 2.751, 15.835], [10.138, 9.607, 14.635], [10.366, 2.943, 13.076]]}, "structure_after_r2SCAN": {"cell_angstrom": [10.5, 10.5, 28.0], "elements": "O Si O Si O O O O O O Si O Si O O O O Si O Si O O O Si O O Si O O O O Si Si Si O O Si O Si O O O O O O O Si Si Si O Si O Si Si O Si O O O O Si O Si Si O O O O O O Si O O Hf O O Hf Hf Hf Hf O Hf O O Hf O Hf Hf Hf Hf O Hf O O O Hf O O Hf Hf O O O O O O O O O O O Hf Hf O O O O O Hf O Hf Hf O Hf Hf O O O Hf O O O O O O O Hf O O O O O O O O O La Mg Mg O O O O Mg Mg La Mg O Mg O O", "tags": "01110011101001001010010001100110000011100011000111010000011110111111101121121222211212222111122112211222212212121121222121121112222112111112121111111111111111111", "positions_angstrom": [[3.092, 1.121, 7.382], [8.818, 9.221, 9.929], [5.254, 5.806, 9.676], [7.614, 1.489, 13.845], [2.183, 6.984, 5.591], [3.866, 6.94, 7.632], [1.848, 2.497, 9.029], [9.786, 8.496, 8.858], [5.996, 1.777, 13.939], [9.058, 6.115, 8.3], [0.75, 10.385, 10.805], [5.565, 9.463, 7.224], [1.804, 0.98, 8.348], [2.056, 7.998, 15.43], [3.583, 2.873, 5.568], [0.832, 9.074, 6.23], [10.477, 4.258, 8.882], [8.568, 6.41, 6.79], [1.758, 10.352, 9.508], [7.041, 9.083, 7.786], [3.903, 4.361, 7.865], [8.72, 8.422, 11.31], [1.005, 6.893, 7.903], [4.42, 4.039, 6.351], [9.868, 6.897, 5.9], [7.237, 6.554, 11.217], [9.253, 4.03, 13.304], [9.535, 0.22, 5.222], [8.294, 2.97, 7.851], [1.067, 1.281, 11.58], [7.944, 2.996, 13.255], [8.001, 0.454, 5.754], [0.483, 0.132, 5.956], [3.167, 1.306, 5.777], [6.786, 10.088, 5.016], [8.024, 4.979, 6.167], [2.942, 6.612, 15.437], [1.282, 3.858, 11.116], [0.262, 2.674, 11.478], [7.524, 7.674, 7.032], [7.779, 2.079, 5.576], [0.487, 0.898, 7.403], [7.278, 9.19, 9.376], [8.803, 7.223, 13.318], [7.997, 10.326, 7.283], [5.934, 3.531, 6.558], [3.774, 6.914, 5.987], [8.942, 3.638, 9.239], [4.935, 0.724, 14.715], [0.906, 9.304, 11.965], [7.532, 3.424, 6.499], [8.011, 10.56, 13.271], [3.947, 5.738, 8.738], [5.308, 9.598, 5.627], [4.627, 8.132, 5.276], [0.841, 7.464, 6.379], [4.285, 0.281, 5.21], [9.064, 5.067, 12.143], [8.24, 1.492, 15.372], [9.68, 0.038, 10.312], [1.495, 4.025, 9.513], [4.343, 5.45, 5.523], [10.257, 6.938, 8.999], [6.454, 5.212, 10.683], [7.594, 4.375, 9.838], [10.149, 6.564, 10.572], [3.571, 1.569, 14.669], [2.512, 5.331, 9.495], [9.456, 2.662, 10.489], [1.712, 0.873, 5.145], [8.842, 6.699, 11.71], [2.211, 5.124, 15.424], [3.985, 3.194, 20.846], [7.026, 8.246, 17.37], [1.069, 1.741, 15.5], [9.186, 8.441, 22.801], [1.563, 8.477, 17.49], [10.483, 3.19, 22.429], [2.571, 8.442, 21.328], [5.235, 3.19, 22.431], [6.706, 10.19, 21.039], [6.951, 1.558, 17.327], [5.39, 1.327, 18.733], [9.235, 6.689, 20.843], [9.477, 10.176, 18.761], [9.185, 1.443, 22.801], [10.482, 6.689, 22.429], [10.484, 10.189, 22.43], [7.82, 1.44, 21.325], [1.617, 4.941, 17.597], [2.859, 8.409, 19.136], [4.306, 3.149, 18.664], [4.218, 6.725, 14.492], [9.235, 10.189, 20.844], [3.937, 8.443, 22.804], [6.835, 4.894, 17.25], [10.568, 1.449, 18.92], [3.936, 4.947, 22.805], [2.57, 4.943, 21.329], [4.389, 6.698, 18.733], [0.56, 6.663, 17.297], [1.127, 4.94, 22.851], [3.936, 1.443, 22.804], [9.186, 4.942, 22.802], [1.458, 6.692, 21.04], [3.158, 6.628, 17.137], [9.236, 3.19, 20.843], [6.379, 8.439, 22.849], [8.056, 1.482, 19.149], [6.708, 3.19, 21.04], [0.358, 10.129, 17.214], [5.234, 10.189, 22.43], [1.504, 1.399, 17.468], [10.674, 4.954, 19.122], [6.378, 1.44, 22.852], [8.367, 6.608, 17.094], [1.457, 3.19, 21.042], [1.457, 10.192, 21.041], [7.821, 4.94, 21.326], [5.701, 3.187, 17.068], [2.57, 1.441, 21.33], [9.57, 6.653, 18.768], [10.615, 8.445, 19.006], [7.82, 8.441, 21.326], [4.125, 10.248, 18.737], [2.89, 4.985, 19.169], [6.853, 5.137, 15.2], [3.985, 10.191, 20.846], [5.234, 6.689, 22.429], [6.706, 6.69, 21.039], [3.986, 6.693, 20.845], [8.097, 8.335, 19.152], [7.315, 8.383, 15.366], [1.128, 8.44, 22.853], [8.046, 10.147, 17.285], [2.839, 1.46, 19.189], [9.477, 3.269, 18.807], [5.374, 4.891, 18.872], [8.095, 4.957, 19.137], [1.128, 1.439, 22.853], [8.266, 3.233, 17.177], [6.378, 4.939, 22.851], [5.376, 8.692, 18.555], [2.857, 10.235, 17.172], [0.382, 3.34, 17.277], [2.906, 3.152, 17.198], [1.829, 10.175, 14.169], [8.565, 6.312, 15.072], [2.525, 3.109, 15.191], [5.648, 0.448, 16.162], [5.793, 4.541, 11.963], [9.526, 4.559, 14.786], [4.726, 9.816, 13.936], [8.607, 9.98, 15.338], [6.204, 3.971, 13.715], [5.971, 7.863, 13.589], [9.543, 9.12, 12.903], [5.792, 6.667, 17.249], [9.794, 2.808, 15.704], [10.3, 9.62, 14.574], [10.413, 2.926, 13.044]]}, "run_times": ["melt and quench of 2 cells with the learned potential PET-MAD, 64 runs (161 atoms): 1,964 to 5,217 s each on 4 vCPUs (AMD EPYC, Intel Xeon).", "r²SCAN relaxation, 127 runs (161 atoms): 102 to 968 s each on 16 vCPUs (AMD EPYC, Intel Xeon).", "HSE06 single point, 4 runs (161 atoms): 380 to 702 s each on 16 vCPUs (AMD EPYC, Intel Xeon)."]}